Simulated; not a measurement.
{"series": "Ions by the loss of OEt from Si(OEt)X, in the gas", "what_changes": "the ligand X", "about": "These values are gathered from the members' own records, and the series may have further members that aren't given here. A pair of members is compared in the methods that have both. The methods disagree on it if two put it in opposite orders, each by more than any stated margin, and it's otherwise too close to tell if one is within that margin. Signs are counted likewise. A percentage is null where the mean size is within the margin. Agreement between methods doesn't show that they're right.", "quantities": [{"quantity": "the threshold at 0 K of dissociative attachment, with the electron on what is lost, in eV", "methods_and_checks": ["A threshold is the least energy that an electron has to bring for the parts at rest, with no barrier or resonance calculated, and a negative one means that the step gives out energy. Single points in PySCF, in a triple-zeta basis with diffuse functions (quadruple zeta for CCSD(T)), on ωB97X-D3(BJ) structures, with a shared spin–orbit shift and, unless the value is vertical, zero-point energy. A member may never have been made. Each ion has the lowest form that any start reached. Other isomers weren't searched for, and may lie lower. Thresholds of attachment aren't checked against measurements."], "members": [{"member": "e⁻ + SiH(OEt) → SiH + OEt⁻ (X = H)", "ωB97M-V": 3.1, "PBE0-D3(BJ)": 2.94, "r²SCAN-D4": 2.89, "B2GP-PLYP-D3(BJ)": 3.03, "CCSD(T)": 3.03}, {"member": "e⁻ + SiMe(OEt) → SiMe + OEt⁻ (X = Me)", "ωB97M-V": 3.17, "PBE0-D3(BJ)": 2.99, "r²SCAN-D4": 2.94, "B2GP-PLYP-D3(BJ)": 3.1, "CCSD(T)": 3.1}, {"member": "e⁻ + SiF(OEt) → SiF + OEt⁻ (X = F)", "ωB97M-V": 3.43, "PBE0-D3(BJ)": 3.25, "r²SCAN-D4": 3.22, "B2GP-PLYP-D3(BJ)": 3.35, "CCSD(T)": 3.36}, {"member": "e⁻ + SiCl(OEt) → SiCl + OEt⁻ (X = Cl)", "ωB97M-V": 3.27, "PBE0-D3(BJ)": 3.09, "r²SCAN-D4": 3.04, "B2GP-PLYP-D3(BJ)": 3.2, "CCSD(T)": 3.19}, {"member": "e⁻ + Si(NMe2)(OEt) → Si(NMe2) + OEt⁻ (X = NMe2, dimethylamido)", "ωB97M-V": 3.04, "PBE0-D3(BJ)": 2.85, "r²SCAN-D4": 2.79, "B2GP-PLYP-D3(BJ)": 2.95, "CCSD(T)": 2.96}, {"member": "e⁻ + Si(OH)(OEt) → Si(OH) + OEt⁻ (X = OH, hydroxo)", "ωB97M-V": 3.26, "PBE0-D3(BJ)": 3.08, "r²SCAN-D4": 3.04, "B2GP-PLYP-D3(BJ)": 3.19, "CCSD(T)": 3.2}, {"member": "e⁻ + Si(OMe)(OEt) → Si(OMe) + OEt⁻ (X = OMe, methoxo)", "ωB97M-V": 3.23, "PBE0-D3(BJ)": 3.04, "r²SCAN-D4": 3.0, "B2GP-PLYP-D3(BJ)": 3.14, "CCSD(T)": 3.16}, {"member": "e⁻ + Si(OEt)2 → Si(OEt) + OEt⁻ (X = OEt, ethoxo)", "ωB97M-V": 3.22, "PBE0-D3(BJ)": 3.04, "r²SCAN-D4": 2.99, "B2GP-PLYP-D3(BJ)": 3.14, "CCSD(T)": 3.16}], "agreement": {"margin": 0.05, "all methods": {"on_each_member's_sign": {"agree": 8, "disagree": 0}, "on_each_pair's_order": {"agree": 19, "disagree": 0, "too_close_to_tell": 9}}, "PBE0-D3(BJ) against ωB97M-V": {"on_each_member's_sign": {"agree": 8, "disagree": 0}, "on_each_pair's_order": {"agree": 19, "disagree": 0, "too_close_to_tell": 9}, "mean_difference": -0.18, "mean_absolute_difference_as_percent_of_the_mean_size": 5.6, "mean_absolute_difference_in_changes_between_members_as_percent_of_their_mean_size": 6.7}, "r²SCAN-D4 against ωB97M-V": {"on_each_member's_sign": {"agree": 8, "disagree": 0}, "on_each_pair's_order": {"agree": 20, "disagree": 0, "too_close_to_tell": 8}, "mean_difference": -0.226, "mean_absolute_difference_as_percent_of_the_mean_size": 7.0, "mean_absolute_difference_in_changes_between_members_as_percent_of_their_mean_size": 10.6}, "B2GP-PLYP-D3(BJ) against ωB97M-V": {"on_each_member's_sign": {"agree": 8, "disagree": 0}, "on_each_pair's_order": {"agree": 20, "disagree": 0, "too_close_to_tell": 8}, "mean_difference": -0.0775, "mean_absolute_difference_as_percent_of_the_mean_size": 2.4, "mean_absolute_difference_in_changes_between_members_as_percent_of_their_mean_size": 7.3}, "CCSD(T) against ωB97M-V": {"on_each_member's_sign": {"agree": 8, "disagree": 0}, "on_each_pair's_order": {"agree": 21, "disagree": 0, "too_close_to_tell": 7}, "mean_difference": -0.07, "mean_absolute_difference_as_percent_of_the_mean_size": 2.2, "mean_absolute_difference_in_changes_between_members_as_percent_of_their_mean_size": 6.2}}}, {"quantity": "the threshold at 0 K of dissociative ionisation, in eV", "methods_and_checks": ["A threshold is the least energy that an electron has to bring for the parts at rest, with no barrier or resonance calculated, and a negative one means that the step gives out energy. Single points in PySCF, in a triple-zeta basis with diffuse functions (quadruple zeta for CCSD(T)), on ωB97X-D3(BJ) structures, with a shared spin–orbit shift and, unless the value is vertical, zero-point energy. A member may never have been made. Each ion has the lowest form that any start reached. Other isomers weren't searched for, and may lie lower. The check that follows covers only the members that are marked as within it. On 16 measured thresholds of dissociative ionisation (of halomethanes, three hydrides and three carbonyls), ωB97M-V is off by a mean of 0.25 eV (2.1%), which passes the limit of 3% that was set beforehand, as do its trends."], "members": [{"member": "e⁻ + SiH(OEt) → SiH⁺ + OEt + 2 e⁻ (X = H)", "note": "OEt keeps 1 imaginary mode, of up to 64i cm⁻¹, which pushing the atoms that way didn't remove.", "ωB97M-V": 12.38, "PBE0-D3(BJ)": 12.48, "r²SCAN-D4": 12.59, "B2GP-PLYP-D3(BJ)": 12.51, "CCSD(T)": 12.6}, {"member": "e⁻ + SiMe(OEt) → SiMe⁺ + OEt + 2 e⁻ (X = Me)", "note": "OEt keeps 1 imaginary mode, of up to 64i cm⁻¹, which pushing the atoms that way didn't remove.", "ωB97M-V": 11.5, "PBE0-D3(BJ)": 11.55, "r²SCAN-D4": 11.61, "B2GP-PLYP-D3(BJ)": 11.65, "CCSD(T)": 11.77}, {"member": "e⁻ + SiF(OEt) → SiF⁺ + OEt + 2 e⁻ (X = F)", "note": "OEt keeps 1 imaginary mode, of up to 64i cm⁻¹, which pushing the atoms that way didn't remove.", "ωB97M-V": 12.13, "PBE0-D3(BJ)": 12.23, "r²SCAN-D4": 12.28, "B2GP-PLYP-D3(BJ)": 12.3, "CCSD(T)": 12.37}, {"member": "e⁻ + SiCl(OEt) → SiCl⁺ + OEt + 2 e⁻ (X = Cl)", "note": "OEt keeps 1 imaginary mode, of up to 64i cm⁻¹, which pushing the atoms that way didn't remove.", "ωB97M-V": 11.94, "PBE0-D3(BJ)": 11.99, "r²SCAN-D4": 12.02, "B2GP-PLYP-D3(BJ)": 12.08, "CCSD(T)": 12.15}, {"member": "e⁻ + Si(NMe2)(OEt) → Si(NMe2)⁺ + OEt + 2 e⁻ (X = NMe2, dimethylamido)", "note": "OEt keeps 1 imaginary mode, of up to 64i cm⁻¹, which pushing the atoms that way didn't remove.", "ωB97M-V": 10.82, "PBE0-D3(BJ)": 10.84, "r²SCAN-D4": 10.86, "B2GP-PLYP-D3(BJ)": 10.91, "CCSD(T)": 11.02}, {"member": "e⁻ + Si(OH)(OEt) → Si(OH)⁺ + OEt + 2 e⁻ (X = OH, hydroxo)", "note": "OEt keeps 1 imaginary mode, of up to 64i cm⁻¹, which pushing the atoms that way didn't remove.", "ωB97M-V": 11.23, "PBE0-D3(BJ)": 11.31, "r²SCAN-D4": 11.35, "B2GP-PLYP-D3(BJ)": 11.39, "CCSD(T)": 11.49}, {"member": "e⁻ + Si(OMe)(OEt) → Si(OMe)⁺ + OEt + 2 e⁻ (X = OMe, methoxo)", "note": "OEt keeps 1 imaginary mode, of up to 64i cm⁻¹, which pushing the atoms that way didn't remove.", "ωB97M-V": 10.8, "PBE0-D3(BJ)": 10.85, "r²SCAN-D4": 10.87, "B2GP-PLYP-D3(BJ)": 10.9, "CCSD(T)": 11.02}, {"member": "e⁻ + Si(OEt)2 → Si(OEt)⁺ + OEt + 2 e⁻ (X = OEt, ethoxo)", "note": "OEt keeps 1 imaginary mode, of up to 64i cm⁻¹, which pushing the atoms that way didn't remove.", "ωB97M-V": 10.68, "PBE0-D3(BJ)": 10.72, "r²SCAN-D4": 10.73, "B2GP-PLYP-D3(BJ)": 10.78, "CCSD(T)": 10.91}], "agreement": {"margin": 0.05, "all methods": {"on_each_member's_sign": {"agree": 8, "disagree": 0}, "on_each_pair's_order": {"agree": 27, "disagree": 0, "too_close_to_tell": 1}}, "PBE0-D3(BJ) against ωB97M-V": {"on_each_member's_sign": {"agree": 8, "disagree": 0}, "on_each_pair's_order": {"agree": 27, "disagree": 0, "too_close_to_tell": 1}, "mean_difference": 0.0613, "mean_absolute_difference_as_percent_of_the_mean_size": 0.5, "mean_absolute_difference_in_changes_between_members_as_percent_of_their_mean_size": 4.3}, "r²SCAN-D4 against ωB97M-V": {"on_each_member's_sign": {"agree": 8, "disagree": 0}, "on_each_pair's_order": {"agree": 27, "disagree": 0, "too_close_to_tell": 1}, "mean_difference": 0.104, "mean_absolute_difference_as_percent_of_the_mean_size": 0.9, "mean_absolute_difference_in_changes_between_members_as_percent_of_their_mean_size": 8.4}, "B2GP-PLYP-D3(BJ) against ωB97M-V": {"on_each_member's_sign": {"agree": 8, "disagree": 0}, "on_each_pair's_order": {"agree": 27, "disagree": 0, "too_close_to_tell": 1}, "mean_difference": 0.13, "mean_absolute_difference_as_percent_of_the_mean_size": 1.1, "mean_absolute_difference_in_changes_between_members_as_percent_of_their_mean_size": 4.6}, "CCSD(T) against ωB97M-V": {"on_each_member's_sign": {"agree": 8, "disagree": 0}, "on_each_pair's_order": {"agree": 27, "disagree": 0, "too_close_to_tell": 1}, "mean_difference": 0.231, "mean_absolute_difference_as_percent_of_the_mean_size": 2.0, "mean_absolute_difference_in_changes_between_members_as_percent_of_their_mean_size": 3.7}}}, {"quantity": "the threshold at 0 K of dissociative attachment, with the electron on what remains, in eV", "methods_and_checks": ["A threshold is the least energy that an electron has to bring for the parts at rest, with no barrier or resonance calculated, and a negative one means that the step gives out energy. Single points in PySCF, in a triple-zeta basis with diffuse functions (quadruple zeta for CCSD(T)), on ωB97X-D3(BJ) structures, with a shared spin–orbit shift and, unless the value is vertical, zero-point energy. A member may never have been made. Each ion has the lowest form that any start reached. Other isomers weren't searched for, and may lie lower. Thresholds of attachment aren't checked against measurements."], "members": [{"member": "e⁻ + SiH(OEt) → SiH⁻ + OEt (X = H)", "note": "OEt keeps 1 imaginary mode, of up to 64i cm⁻¹, which pushing the atoms that way didn't remove.", "ωB97M-V": 3.52, "PBE0-D3(BJ)": 3.06, "r²SCAN-D4": 2.92, "B2GP-PLYP-D3(BJ)": 3.5, "CCSD(T)": 3.44}, {"member": "e⁻ + SiMe(OEt) → SiMe⁻ + OEt (X = Me)", "note": "OEt keeps 1 imaginary mode, of up to 64i cm⁻¹, which pushing the atoms that way didn't remove.", "ωB97M-V": 4.01, "PBE0-D3(BJ)": 3.55, "r²SCAN-D4": 3.44, "B2GP-PLYP-D3(BJ)": 3.95, "CCSD(T)": 3.92}, {"member": "e⁻ + SiF(OEt) → SiF⁻ + OEt (X = F)", "note": "OEt keeps 1 imaginary mode, of up to 64i cm⁻¹, which pushing the atoms that way didn't remove.", "ωB97M-V": 4.23, "PBE0-D3(BJ)": 3.76, "r²SCAN-D4": 3.69, "B2GP-PLYP-D3(BJ)": 4.19, "CCSD(T)": 4.19}, {"member": "e⁻ + SiCl(OEt) → SiCl⁻ + OEt (X = Cl)", "note": "OEt keeps 1 imaginary mode, of up to 64i cm⁻¹, which pushing the atoms that way didn't remove.", "ωB97M-V": 3.7, "PBE0-D3(BJ)": 3.24, "r²SCAN-D4": 3.17, "B2GP-PLYP-D3(BJ)": 3.64, "CCSD(T)": 3.62}, {"member": "e⁻ + Si(NMe2)(OEt) → Si(NMe2)⁻ + OEt (X = NMe2, dimethylamido)", "note": "The singlet of Si(NMe2)⁻ lies too close to its triplet to be sure of its spin. OEt keeps 1 imaginary mode, of up to 64i cm⁻¹, which pushing the atoms that way didn't remove.", "ωB97M-V": 4.53, "PBE0-D3(BJ)": 4.08, "r²SCAN-D4": 3.99, "B2GP-PLYP-D3(BJ)": 4.49, "CCSD(T)": 4.48}, {"member": "e⁻ + Si(OH)(OEt) → Si(OH)⁻ + OEt (X = OH, hydroxo)", "note": "OEt keeps 1 imaginary mode, of up to 64i cm⁻¹, which pushing the atoms that way didn't remove.", "ωB97M-V": 4.49, "PBE0-D3(BJ)": 4.03, "r²SCAN-D4": 3.96, "B2GP-PLYP-D3(BJ)": 4.46, "CCSD(T)": 4.44}, {"member": "e⁻ + Si(OMe)(OEt) → Si(OMe)⁻ + OEt (X = OMe, methoxo)", "note": "OEt keeps 1 imaginary mode, of up to 64i cm⁻¹, which pushing the atoms that way didn't remove.", "ωB97M-V": 4.41, "PBE0-D3(BJ)": 3.93, "r²SCAN-D4": 3.85, "B2GP-PLYP-D3(BJ)": 4.36, "CCSD(T)": 4.35}, {"member": "e⁻ + Si(OEt)2 → Si(OEt)⁻ + OEt (X = OEt, ethoxo)", "note": "OEt keeps 1 imaginary mode, of up to 64i cm⁻¹, which pushing the atoms that way didn't remove.", "ωB97M-V": 4.42, "PBE0-D3(BJ)": 3.95, "r²SCAN-D4": 3.87, "B2GP-PLYP-D3(BJ)": 4.38, "CCSD(T)": 4.37}], "agreement": {"margin": 0.05, "all methods": {"on_each_member's_sign": {"agree": 8, "disagree": 0}, "on_each_pair's_order": {"agree": 26, "disagree": 0, "too_close_to_tell": 2}}, "PBE0-D3(BJ) against ωB97M-V": {"on_each_member's_sign": {"agree": 8, "disagree": 0}, "on_each_pair's_order": {"agree": 26, "disagree": 0, "too_close_to_tell": 2}, "mean_difference": -0.464, "mean_absolute_difference_as_percent_of_the_mean_size": 11.1, "mean_absolute_difference_in_changes_between_members_as_percent_of_their_mean_size": 2.3}, "r²SCAN-D4 against ωB97M-V": {"on_each_member's_sign": {"agree": 8, "disagree": 0}, "on_each_pair's_order": {"agree": 26, "disagree": 0, "too_close_to_tell": 2}, "mean_difference": -0.553, "mean_absolute_difference_as_percent_of_the_mean_size": 13.3, "mean_absolute_difference_in_changes_between_members_as_percent_of_their_mean_size": 6.1}, "B2GP-PLYP-D3(BJ) against ωB97M-V": {"on_each_member's_sign": {"agree": 8, "disagree": 0}, "on_each_pair's_order": {"agree": 26, "disagree": 0, "too_close_to_tell": 2}, "mean_difference": -0.0425, "mean_absolute_difference_as_percent_of_the_mean_size": 1.0, "mean_absolute_difference_in_changes_between_members_as_percent_of_their_mean_size": 3.7}, "CCSD(T) against ωB97M-V": {"on_each_member's_sign": {"agree": 8, "disagree": 0}, "on_each_pair's_order": {"agree": 26, "disagree": 0, "too_close_to_tell": 2}, "mean_difference": -0.0625, "mean_absolute_difference_as_percent_of_the_mean_size": 1.5, "mean_absolute_difference_in_changes_between_members_as_percent_of_their_mean_size": 4.8}}}]}